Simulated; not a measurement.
{"formula": "Ni4Cu3Zn2", "space_group": "C2/m", "property": "electric field gradients and quadrupole couplings", "method": {"name": "r²SCAN", "program": "our DFT code", "known_error": "In our tests on 74 crystals, 83 quadrupole couplings of various elements lay typically 10% from the measured ones, and within 25% four times in five, though small ones can be far off."}, "notes": ["The gradients are for atoms at rest. Vzz is the tensor's principal value of largest size. A coupling is the size of eQVzz/h, for the isotope's tabulated quadrupole moment Q (Stone, IAEA, INDC(NDS)-0833, 2021). A site's number counts its element's sites in the structure's order."], "caution": "Some of these results are doubtful; see the notes after them.", "values": {"sites": {"Ni1": {"Vzz_1e21_V_per_m2": -1.0, "asymmetry": 0.67, "isotope": "61Ni", "quadrupole_coupling_size_MHz": 3.93, "highest_NQR_line_MHz": 2.11}, "Ni2": {"Vzz_1e21_V_per_m2": 1.51, "asymmetry": 0.54, "isotope": "61Ni", "quadrupole_coupling_size_MHz": 5.91, "highest_NQR_line_MHz": 3.09}, "Cu1": {"Vzz_1e21_V_per_m2": -2.11, "asymmetry": 0.1, "Vzz_axis": "at 46° to its shortest bond (to Ni)", "isotope": "63Cu", "quadrupole_coupling_size_MHz": 11.2, "highest_NQR_line_MHz": 5.62}, "Cu2": {"Vzz_1e21_V_per_m2": 1.02, "asymmetry": 0.96, "Vzz_axis": "at 61° to its shortest bond (to Cu)", "isotope": "63Cu", "quadrupole_coupling_size_MHz": 5.42, "highest_NQR_line_MHz": 3.1}, "Zn": {"Vzz_1e21_V_per_m2": -1.24, "asymmetry": 0.55, "isotope": "67Zn", "quadrupole_coupling_size_MHz": 3.65, "highest_NQR_line_MHz": 1.04}}}, "structure": {"cell": {"a": 7.845, "b": 3.602, "c": 7.492, "beta": 107.16}, "sites": [["Ni", "4i", 0.001, 0, 0.3357], ["Ni", "4i", 0.335, 0, 0.1131], ["Cu", "2a", 0, 0, 0], ["Cu", "4i", 0.3361, 0, 0.4447], ["Zn", "4i", 0.3321, 0, 0.7802]], "relaxed_in": "r²SCAN", "starting_structure": "a calculated one from the Alexandria database"}, "ground_state": {"method": "r²SCAN", "program": "our DFT code", "energy_above_hull_meV_per_atom": 34, "magnetic_order": "none"}, "notes_on_the_results": {"notes": ["By Löwdin's projections, Cu1's d orbitals hold 9.77 electrons, and dxy + dx²−y² − (dxz + dyz)/2 − dz² is 0.00, with z along the axis of Vzz; Cu2's d orbitals hold 9.78 electrons, and dxy + dx²−y² − (dxz + dyz)/2 − dz² is +0.01, with z along the axis of Vzz. These counts move charge from anions to cations, so they compare only between sites with like neighbours, and to about 0.03 electron. A positive imbalance makes Vzz more positive, but uneven p orbitals, which aren't counted, often outweigh it.", "The gradient at Ni1 and Ni2 is less sure than the known error says. In our repeats of gradients over 0.3 × 10²¹ V/m² that passed our other checks, our DFT code's and VASP's sizes differed by over a quarter at 17 of 48 sites of Ni and 12 of 44 of Ir, against 4% of all others.", "At Ni1, Ni2 and Zn, a coarser mesh of k-points may change the gradient by up to a quarter, or by 0.04 × 10²¹ V/m² where it is small.", "Where the asymmetry is near 1, Vzz's sign and axis say little."]}, "run_times": {"this_property": ["Our DFT code, r²SCAN single point with electric field gradients, 2 runs (9 atoms): 39 s (1,944 k-points) and 93 s (4,752 k-points) on 16 vCPUs (AMD EPYC).", "Our DFT code, r²SCAN single point (9 atoms, 960 k-points): 25 s on 16 vCPUs (AMD EPYC).", "Together these used 42 vCPU-minutes."]}}